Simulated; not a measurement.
{"formula": "FrBi(SO4)2", "space_group": "R-3", "property": "refractive index and optical absorption", "method": {"name": "r²SCAN with spin–orbit coupling, by independent particles, with the shift that would give HSE06's gap without the coupling, and without excitons, local fields or phonons", "program": "dft", "known_error": "In our tests it missed 15 measured gaps of compounds of Tl, Pb or Bi by 0.4 eV on average, mostly too low, and eight refractive indices were 4% too high."}, "notes": ["Each transition is smeared by 0.1 eV, which limits how well an onset is placed.", "The remaining notes are on the crystal's structure and ground state.", "Nearly all the compounds of Fr from which the hull is built are copies of like elements' compounds, so a missing competing phase is likelier than usual.", "With spin–orbit coupling a gap in r²SCAN is usually too narrow, so it needn't be nearer the real one than the gap without."], "values": {"refractive_index_at_long_wavelengths": 1.73, "electronic_permittivity": 2.99, "refractive_index_at_589_nm": 1.76, "refractive_index_at_589_nm_by_polarisation": {"across c": 1.76, "along c": 1.77}, "birefringence_at_long_wavelengths": 0.012, "birefringence_at_589_nm": 0.014, "abbe_number": 31, "onset_of_direct_absorption_at_1_per_μm_eV": 4.67, "onset_above_band_gap_eV": 0.01, "onset_of_direct_absorption_at_10_per_μm_eV": 4.67, "direct_absorption_at_589_nm_per_μm": 0, "efficiency_of_an_ideal_solar_cell_0.5_μm_thick_by_direct_absorption_percent": 0.0}, "structure": {"cell": {"a": 5.191, "c": 27.11}, "sites": [["Fr", "3a", 0, 0, 0], ["Bi", "3b", 0, 0, 0.5], ["S", "6c", 0, 0, 0.2371], ["O", "6c", 0, 0, 0.2906], ["O", "18f", 0.003, 0.2715, 0.218]], "relaxed_in": "r²SCAN", "starting_structure": "a guess, made by putting other elements into another crystal's structure, with its cell estimated from like compounds, by learned potentials and a fit to DFT's volumes"}, "ground_state": {"method": "r²SCAN", "program": "dft", "energy_above_hull_meV_per_atom": 0, "magnetic_order": "none"}, "notes_on_the_results": {"notes": ["Every transition is moved up by 0.87 eV, which without the coupling would make the least direct gap 5.94 eV, as in HSE06. The coupling narrows r²SCAN's least direct gap by 1.27 eV, to 3.79 eV, which the shift makes 4.67 eV. It narrows r²SCAN's band gap by 1.26 eV, and the same change turns the 5.92 eV in HSE06 into 4.66 eV.", "Up to 12 eV, the mean ε₂, smoothed by 0.1 eV, has 6 peaks, of which the lowest in energy and the most prominent are 2.6 at 4.8 eV, 1.6 at 5.4 eV, 3.1 at 7.3 eV and 2.1 at 8.9 eV.", "Without the coupling, by the same functional and shift, absorption would reach 1 per μm at 5.94 eV, which is 0.02 eV above its band gap of 5.92 eV; the index at 589 nm would be 1.73; the Abbe number would be 42.1; a film's efficiency would be 0.0%.", "The remaining notes are on the crystal's structure and ground state.", "Without spin–orbit coupling, a wide gap in r²SCAN of an oxide of Bi is typically within about 10% of the measured edge of absorption."]}, "run_times": {"this_property": ["r²SCAN single point (12 atoms, 49 k-points): 10 s on 4 vCPUs (Intel Xeon).", "HSE06 single point with band energies (12 atoms, 32 k-points, bands at 1 k-point): 9 s on 16 vCPUs (Intel Xeon).", "r²SCAN+SOC single point with band energies (12 atoms, 49 k-points, with a search for the band edges over many further k-points): 3.3 min on 16 vCPUs (Intel Xeon).", "r²SCAN+SOC single point with independent-particle optics (12 atoms, 108 k-points, 2,916-point k-mesh for the optics, 86 empty bands): 56 min on 16 vCPUs (Intel Xeon).", "r²SCAN single point with independent-particle optics (12 atoms, 108 k-points, 2,916-point k-mesh for the optics, 43 empty bands): 3.1 min on 16 vCPUs (Intel Xeon).", "r²SCAN single point with independent-particle optics (12 atoms, 98 k-points, 43 empty bands, k·p interpolation between the k-points): 3.9 min on 4 vCPUs (Intel Xeon).", "Together these used 17 vCPU-hours."]}}